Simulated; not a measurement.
{"series": "Knocking Br, kicked with any ligands of its own, off bare Si(100), with buckled dimers (p(2×2)), along the normal, after a modification (8 in the cell, or 6.8 per nm²)", "what_changes": "the modifier, and with it the site", "about": "These values are gathered from the members' own records, and the series may have further members that aren't given here. A pair of members is compared in the methods that have both. The methods disagree on it if two put it in opposite orders, each by more than any stated margin, and it's otherwise too close to tell if one is within that margin. Signs are counted likewise. A percentage is null where the mean size is within the margin. Agreement between methods doesn't show that they're right.", "quantities": [{"quantity": "the least kick that takes it off, in eV", "methods_and_checks": ["Molecular dynamics in r²SCAN in VASP, on few k-points, with each threshold found to within 3%. Where surfaces are compared, each has one site, chosen for its few bonds to the host, and beside a foreign atom if any is. It needn't be the easiest site. A group's atoms all get the same velocity, and the threshold for a recoil of just one of them could be quite different. A sample was searched again in other functionals. Three thresholds in r²SCAN were checked against electron-beam damage. A threshold's largest part is the energy to free an atom, which was checked by 24 elements' cohesive energies, without zero-point or spin–orbit terms. In r²SCAN those are a mean of 0.36 eV (6%) off, and the differences between elements 0.51 eV (25%), of which 94% have the right sign. The three thresholds meet the marks that were set beforehand, but those differences miss theirs, of 20%, so a comparison between elemental solids is rough."], "members": [{"member": "added Br: Br from atom 74, with 1 bond to Si", "r²SCAN": 4.77}, {"member": "added HBr: Br from atom 52, with 1 bond to Si", "note": "Br₂(SiH) leaves. Its own record lists doubts.", "r²SCAN": 4.0}]}, {"quantity": "the frozen removal energy, in eV", "methods_and_checks": ["In VASP, on few k-points. The energy to take the kicked atoms far away with every atom frozen, theirs and the slab's, as single points on the r²SCAN structure. The slab and the free atoms are each neutral, and each the lowest that a few starting spins led to. The other methods start from r²SCAN's electronic states, and only rVV10 has long-range dispersion. Nothing relaxes, so it's more than a desorption energy. It can't be measured."], "members": [{"member": "added Br: Br from atom 74, with 1 bond to Si", "r²SCAN": 3.53, "r²SCAN+rVV10": 3.69, "PBEsol": 3.74, "RPBE": 3.1, "HSE06": 3.45}, {"member": "added HBr: Br from atom 52, with 1 bond to Si", "note": "Its own record lists doubts.", "r²SCAN": 3.85, "r²SCAN+rVV10": 3.99, "PBEsol": 4.06, "RPBE": 3.42, "HSE06": 3.77}], "agreement": {"margin": 0.1, "all methods": {"on_each_member's_sign": {"agree": 2, "disagree": 0}, "on_each_pair's_order": {"agree": 1, "disagree": 0}}, "r²SCAN+rVV10 against r²SCAN": {"on_each_member's_sign": {"agree": 2, "disagree": 0}, "on_each_pair's_order": {"agree": 1, "disagree": 0}, "mean_difference": 0.15, "mean_absolute_difference_as_percent_of_the_mean_size": 4.1, "mean_absolute_difference_in_changes_between_members_as_percent_of_their_mean_size": 6.2}, "PBEsol against r²SCAN": {"on_each_member's_sign": {"agree": 2, "disagree": 0}, "on_each_pair's_order": {"agree": 1, "disagree": 0}, "mean_difference": 0.21, "mean_absolute_difference_as_percent_of_the_mean_size": 5.7, "mean_absolute_difference_in_changes_between_members_as_percent_of_their_mean_size": 0.0}, "RPBE against r²SCAN": {"on_each_member's_sign": {"agree": 2, "disagree": 0}, "on_each_pair's_order": {"agree": 1, "disagree": 0}, "mean_difference": -0.43, "mean_absolute_difference_as_percent_of_the_mean_size": 11.7, "mean_absolute_difference_in_changes_between_members_as_percent_of_their_mean_size": 0.0}, "HSE06 against r²SCAN": {"on_each_member's_sign": {"agree": 2, "disagree": 0}, "on_each_pair's_order": {"agree": 1, "disagree": 0}, "mean_difference": -0.08, "mean_absolute_difference_as_percent_of_the_mean_size": 2.2, "mean_absolute_difference_in_changes_between_members_as_percent_of_their_mean_size": 0.0}}}]}